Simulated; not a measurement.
{"series": "Core levels of the products of the adsorption of HBr on AlN(10-10)", "what_changes": "how the surface is ended", "about": "These values are gathered from the members' own records, and the series may have further members that aren't given here. A pair of members is compared in the methods that have both. The methods disagree on it if two put it in opposite orders, each by more than any stated margin, and it's otherwise too close to tell if one is within that margin. Signs are counted likewise. A percentage is null where the mean size is within the margin. Agreement between methods doesn't show that they're right.", "quantities": [{"quantity": "Br 3d5/2 binding energy from the clean face's vacuum level, in eV", "methods_and_checks": ["Plane-wave PAW DFT in VASP 6.6.1, as the difference of total energies with and without a core hole, corrected on a surface for the hole's periodic images. Each functional takes the same structure, which r²SCAN+rVV10 in our DFT code relaxed, mostly from a learned potential's proposal. Each element's binding energies are tied to one measured line, so the functionals' agreement on their size shows little, and it's their changes between members that test them. The runs have a frozen core, and on our test molecules r²SCAN's 2p shifts of Al, Si, P and S were on average 6 to 7% larger than all-electron PySCF's, by up to 0.6 eV, and some metals' were off by as large a share or more. A small shift whose initial- and final-state parts nearly cancel can be off by a larger one. A member with unlike atoms of an element gives the sort that its note names. Unless the quantity names an element, that atom can be of another element from one member to the next, as the one that binds comes first. Outside metals each face has its own zero, its vacuum level, so a change of binding energy between faces includes that of their potentials, and spectra wouldn't show it as it stands. Members can differ in their site and coverage, and their own records have the known errors."], "members": [{"member": "bare AlN(10-10)", "note": "3d5/2 of Br, bonded to Al of the surface; its sort is unchecked against measurements", "r²SCAN": 73.64, "HSE06": 73.6, "PBEsol": 73.71}, {"member": "AlN(10-10), with one NH₂ on each top Al and one H on each top N", "note": "3d5/2 of Br (which has no bond to the surface); its sort is unchecked against measurements", "r²SCAN": 71.7, "HSE06": 71.67, "PBEsol": 71.82}, {"member": "AlN(10-10), with one OH on each top Al and one H on each top N", "note": "3d5/2 of Br (which has no bond to the surface); its sort is unchecked against measurements", "r²SCAN": 72.91, "HSE06": 72.88, "PBEsol": 73.0}], "agreement": {"margin": 0.1, "all methods": {"on_each_member's_sign": {"agree": 3, "disagree": 0}, "on_each_pair's_order": {"agree": 3, "disagree": 0}}, "HSE06 against r²SCAN": {"on_each_member's_sign": {"agree": 3, "disagree": 0}, "on_each_pair's_order": {"agree": 3, "disagree": 0}, "mean_difference": -0.0333, "mean_absolute_difference_as_percent_of_the_mean_size": 0.0, "mean_absolute_difference_in_changes_between_members_as_percent_of_their_mean_size": 0.5}, "PBEsol against r²SCAN": {"on_each_member's_sign": {"agree": 3, "disagree": 0}, "on_each_pair's_order": {"agree": 3, "disagree": 0}, "mean_difference": 0.0933, "mean_absolute_difference_as_percent_of_the_mean_size": 0.1, "mean_absolute_difference_in_changes_between_members_as_percent_of_their_mean_size": 2.6}}}, {"quantity": "shift from free HBr's Br bonded to H, in eV", "methods_and_checks": ["Plane-wave PAW DFT in VASP 6.6.1, as the difference of total energies with and without a core hole, corrected on a surface for the hole's periodic images. Each functional takes the same structure, which r²SCAN+rVV10 in our DFT code relaxed, mostly from a learned potential's proposal. Each element's binding energies are tied to one measured line, so the functionals' agreement on their size shows little, and it's their changes between members that test them. The runs have a frozen core, and on our test molecules r²SCAN's 2p shifts of Al, Si, P and S were on average 6 to 7% larger than all-electron PySCF's, by up to 0.6 eV, and some metals' were off by as large a share or more. A small shift whose initial- and final-state parts nearly cancel can be off by a larger one. A member with unlike atoms of an element gives the sort that its note names. Unless the quantity names an element, that atom can be of another element from one member to the next, as the one that binds comes first. Outside metals each face has its own zero, its vacuum level, so a change of binding energy between faces includes that of their potentials, and spectra wouldn't show it as it stands. Members can differ in their site and coverage, and their own records have the known errors."], "members": [{"member": "bare AlN(10-10)", "note": "3d5/2 of Br, bonded to Al of the surface; counted from free HBr's Br bonded to H; its sort is unchecked against measurements", "r²SCAN": -3.72, "HSE06": -3.76, "PBEsol": -3.65}, {"member": "AlN(10-10), with one NH₂ on each top Al and one H on each top N", "note": "3d5/2 of Br (which has no bond to the surface); counted from free HBr's Br bonded to H; its sort is unchecked against measurements", "r²SCAN": -5.66, "HSE06": -5.69, "PBEsol": -5.54}, {"member": "AlN(10-10), with one OH on each top Al and one H on each top N", "note": "3d5/2 of Br (which has no bond to the surface); counted from free HBr's Br bonded to H; its sort is unchecked against measurements", "r²SCAN": -4.45, "HSE06": -4.48, "PBEsol": -4.37}], "agreement": {"margin": 0.1, "all methods": {"on_each_member's_sign": {"agree": 3, "disagree": 0}, "on_each_pair's_order": {"agree": 3, "disagree": 0}}, "HSE06 against r²SCAN": {"on_each_member's_sign": {"agree": 3, "disagree": 0}, "on_each_pair's_order": {"agree": 3, "disagree": 0}, "mean_difference": -0.0333, "mean_absolute_difference_as_percent_of_the_mean_size": 0.7, "mean_absolute_difference_in_changes_between_members_as_percent_of_their_mean_size": 0.5}, "PBEsol against r²SCAN": {"on_each_member's_sign": {"agree": 3, "disagree": 0}, "on_each_pair's_order": {"agree": 3, "disagree": 0}, "mean_difference": 0.09, "mean_absolute_difference_as_percent_of_the_mean_size": 2.0, "mean_absolute_difference_in_changes_between_members_as_percent_of_their_mean_size": 2.6}}}, {"quantity": "shift from the substrate's own line, of a surface atom that the species has changed, in eV", "methods_and_checks": ["Plane-wave PAW DFT in VASP 6.6.1, as the difference of total energies with and without a core hole, corrected on a surface for the hole's periodic images. Each functional takes the same structure, which r²SCAN+rVV10 in our DFT code relaxed, mostly from a learned potential's proposal. Each element's binding energies are tied to one measured line, so the functionals' agreement on their size shows little, and it's their changes between members that test them. The runs have a frozen core, and on our test molecules r²SCAN's 2p shifts of Al, Si, P and S were on average 6 to 7% larger than all-electron PySCF's, by up to 0.6 eV, and some metals' were off by as large a share or more. A small shift whose initial- and final-state parts nearly cancel can be off by a larger one. A member with unlike atoms of an element gives the sort that its note names. Unless the quantity names an element, that atom can be of another element from one member to the next, as the one that binds comes first. Outside metals each face has its own zero, its vacuum level, so a change of binding energy between faces includes that of their potentials, and spectra wouldn't show it as it stands. Members can differ in their site and coverage, and their own records have the known errors."], "members": [{"member": "bare AlN(10-10)", "note": "2p3/2 of surface Al bonded to 3 N, and to Br of the species; its sort is unchecked against measurements", "r²SCAN": 0.79, "HSE06": 0.81, "PBEsol": 0.73}, {"member": "AlN(10-10), with one NH₂ on each top Al and one H on each top N", "note": "1s of surface N bonded to 3 H and Al; its sort is unchecked against measurements", "r²SCAN": 3.11, "HSE06": 3.08, "PBEsol": 2.89}], "agreement": {"margin": 0.1, "all methods": {"on_each_member's_sign": {"agree": 2, "disagree": 0}, "on_each_pair's_order": {"agree": 1, "disagree": 0}}, "HSE06 against r²SCAN": {"on_each_member's_sign": {"agree": 2, "disagree": 0}, "on_each_pair's_order": {"agree": 1, "disagree": 0}, "mean_difference": -0.005, "mean_absolute_difference_as_percent_of_the_mean_size": 1.3, "mean_absolute_difference_in_changes_between_members_as_percent_of_their_mean_size": 2.2}, "PBEsol against r²SCAN": {"on_each_member's_sign": {"agree": 2, "disagree": 0}, "on_each_pair's_order": {"agree": 1, "disagree": 0}, "mean_difference": -0.14, "mean_absolute_difference_as_percent_of_the_mean_size": 7.2, "mean_absolute_difference_in_changes_between_members_as_percent_of_their_mean_size": 6.9}}}]}